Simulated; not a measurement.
{"formula": "Y6BiAs3P2", "space_group": "C2/m", "property": "plasma frequency and Fermi velocity", "method": {"name": "r²SCAN+rVV10", "program": "The DFT code and BoltzTraP2 26.3.1", "known_error": "In our tests on 28 metals, its plasma frequencies missed the measured ones by 13% in the median and were mostly too high, most of all in the magnets Fe and FeSn, at 1.7 and 2.6 times the measured."}, "notes": ["BoltzTraP2 interpolated the bands from 1453 irreducible k-points. The sums over the Fermi surface are at 300 K, without spin–orbit coupling. The plasma frequency is Drude's, unscreened. All electrons are taken to have one mean free path λ, which isn't calculated. Correlations that make electrons heavier are left out."], "structure": {"cell": {"a": 17.982, "b": 4.119, "c": 8.293, "beta": 103.09}, "sites": [["Y", "4i", 0.1695, 0, 0.5803], ["Y", "4i", 0.1738, 0, 0.0929], ["Y", "4i", 0.4969, 0, 0.7324], ["Bi", "2a", 0, 0, 0], ["As", "2c", 0, 0, 0.5], ["As", "4i", 0.3353, 0, 0.1686], ["P", "4i", 0.3318, 0, 0.6637]], "relaxed_in": "r²SCAN+rVV10", "starting_structure": "a calculated one from the Alexandria database"}, "values": {"plasma_frequency_eV": 1.81, "rms_fermi_velocity_1e5_m_per_s": 5.51, "resistivity_times_mean_free_path_1e-16_ohm_m2": 86.6, "lowest_plasma_frequency_eV": 1.7, "highest_plasma_frequency_eV": 1.94, "resistivity_times_mean_free_path_along_best_axis_1e-16_ohm_m2": 76.2, "resistivity_times_mean_free_path_along_worst_axis_1e-16_ohm_m2": 99.2}, "ground_state": {"method": "r²SCAN+rVV10", "program": "dft", "energy_above_hull_meV_per_atom": 41, "magnetic_order": "none"}, "notes_on_the_results": {"notes": ["The plasma frequency is 1.94 eV at 3° from the normal to the bc plane, 1.78 along b and 1.70 at 3° from c, with a root mean square of 1.81. On their own k-mesh, these sums have 0.10 states per eV and atom at the Fermi level.", "The resistivity times λ is 76.2 × 10⁻¹⁶ Ω m² at 3° from the normal to the bc plane, 87.3 along b and 99.2 at 3° from c, with a harmonic mean of 86.6."]}, "run_times": {"this_property": ["r²SCAN+rVV10 single point with band energies, 7 runs (12 atoms, 160 k-points): from 12 s (bands at 82 k-points) to 56 s (bands at 1,453 k-points) on 16 vCPUs (AMD EPYC), summing to 2.8 min.", "BoltzTraP2, band interpolation and Boltzmann transport, 4 runs (12 atoms, 5 bands): from 3 s (82 irreducible k-points) to 9 s (1,453 irreducible k-points) on 4 vCPUs (Intel Xeon), summing to 19 s.", "Together these used 46 vCPU-minutes."]}}